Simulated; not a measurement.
{"formula": "Cs5P2I2", "space_group": "Cmce", "property": "Bader charges", "method": {"name": "r²SCAN+rVV10, with Bader's analysis of the density", "program": "our DFT code", "known_error": "In our tests on over 100 crystals, our DFT code's and VASP's mean charges of an element differed by 0.01 e in the median, and by about 0.3 e at most, in perchlorates, where our DFT code's match a calculation with all the electrons."}, "notes": ["A Bader charge is not an oxidation state: in a salt it's usually smaller, and in an alloy it also counts how the atoms share the space.", "Our own script averages the atoms' charges, and gives any maximum of the density on a bond between two like atoms of a non-metal or metalloid to those atoms.", "The values leave out spin–orbit coupling.", "The remaining notes are on the crystal's structure and ground state.", "r²SCAN+rVV10 can choose the wrong magnetic order, or give one to a crystal that really has none."], "caution": "The crystal's structure or ground state is in some doubt; see the notes after the results.", "values": {"mean_charges_e": {"Cs": 0.74, "P": -1.04, "I": -0.8}, "mean_basin_volumes_Å3": {"Cs": 39.8, "P": 39.9, "I": 57.9}}, "structure": {"cell": {"a": 18.107, "b": 9.334, "c": 9.343}, "sites": [["Cs", "4a", 0, 0, 0], ["Cs", "16g", 0.1245, 0.1958, 0.3048], ["P", "8f", 0, 0.0818, 0.5817], ["I", "8d", 0.2179, 0, 0]], "relaxed_in": "r²SCAN+rVV10", "starting_structure": "a calculated one from the Alexandria database"}, "ground_state": {"method": "r²SCAN+rVV10", "program": "our DFT code", "energy_above_hull_meV_per_atom": 26, "magnetic_order": "ferromagnetic", "kind_of_order_is_decided_in_this_method": false}, "notes_on_the_results": {"notes": ["The remaining notes are on the crystal's structure and ground state.", "The magnetic order is undecided, since a rougher run with opposed spins, which are slight within the atomic spheres, ended near or below parallel spins and wasn't followed up.", "In r²SCAN+rVV10, a gap as narrow as this crystal's is often half the real one, or less."]}, "run_times": {"this_property": ["Our DFT code, r²SCAN+rVV10 single point with Bader charges (18 atoms, 48 k-points, spin-polarised): 32 s on 16 vCPUs (AMD EPYC)."]}}